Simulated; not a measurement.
{"subject": "A step of wet etching: the Sn–O bond of SnF₃–OSn(OH)₃, attacked in water by H₃O⁺ (hydrolysis), with 3 further water molecules", "context": "The cluster is a free molecule that stands for one site of SnO₂, with no lattice to hold it. A metal starts with at most four neighbours here, fewer than it has in many solids, and so may react far more easily than its film. Its levels include its uptake of water, which is taken to be fast, so they aren't like for like with a nonmetal's. It can take up only the case's own few waters, which it shares with any second metal, so it may still have too few. The etchant is met in acid baths. Clusters and etchants are crossed systematically, so this needn't be a workable etch, and one step's rate isn't a film's etch rate.", "cluster_smiles": "[OH][Sn]([OH])([OH])[O:2][Sn:1]([F])([F])[F]", "etchant_smiles": "[OH3+:3]", "numbered_atoms": "1 is the centre, 2 leaves it, and 3 or an atom like it attacks. Protons on N, O, S and halogens are free to move, so the names are of the starting forms.", "total_charge": 1, "method": {"search": "A learned potential (OrbMol-v2), with a correction for the solvent that we fitted to DFT, searched at random for the complexes, intermediates and saddles, with protons passing directly or by way of the other molecules. It kept only paths on which the named etchant breaks the named bond, though a water may bind the centre too, and which leave the cluster's other bonds whole. So an attack by another of the molecules, on another bond or on a capping group may be faster. It also left out structures with a further bridge to a metal, which can be much lower. Most of that search ran on a quicker network that we taught to copy the potential, which then refined the lowest. A second search tried more of the waters on each metal, and other ways of sharing them and their protons, at the minima and saddles of the likelier paths, and a third did so again at those that then seemed to decide the barrier. DFT converged those that seemed clearly lower, and ωB97M-V chose among them. B3LYP-D4 binds each of a metal's ligands about 10 kJ/mol more weakly than ωB97M-V. That, and its liking for H₃O⁺, were then allowed for in choosing those forms, the paths and the side wells. All structures are closed shells, so no path by way of radicals, or of the solid's own electrons and holes, was searched.", "structures_and_vibrations": "B3LYP-D4 in PySCF, in a C-PCM continuum of water with SMD's radii (but at least 2 Å for metals), then converged the lowest candidates, followed each saddle downhill to both its ends by relaxations in short steps, and gave the vibrations, by differences of its forces. Its basis is def2-SVP on H to F, and def2-TZVP on heavier atoms without the main groups' f functions, with diffuse functions on N, chalcogens and halogens. Every structure, vibration and energy here is from DFT or beyond. ", "energies": "Final energies are single points by PySCF, in the def2-TZVPD basis with density fitting, in SMD's continuum of water at 25 °C, with SMD18's radii for Br and I and at least 2 Å for each metal. Elements past Kr have def2's scalar-relativistic core potentials, and there is no other relativity, no spin–orbit coupling and no counterpoise correction. The second continuum is C-PCM, with 1.2 times the van der Waals radii (1.32 Å for H, and at least 2.4 Å for metals) and no surface tensions. The values in a vacuum are on the same structures. There most ions with two or more negative charges don't bind their last electrons, which only the basis holds in. CCSD(T) is a composite estimate of its basis limit in a vacuum, with ωB97M-V's solvation energy added: Hartree–Fock in quadruple zeta, MP2's correlation extrapolated from triple and quadruple zeta (both by PySCF), and Psi4's DLPNO-CCSD(T) less its local MP2 in triple zeta, with its normal cut-offs, but for a tight one on pairs and looser ones on triples. The bases are jun-cc-pV(n+d)Z for H, B to F and Al to Cl, cc-pwCVnZ for the d block, and aug-cc-pwCVnZ less its highest diffuse shell for the heavier p block, with core potentials from Cu on. The d block's outer cores and the heavier p block's d shells are correlated, and other cores are frozen. On 14 small reactions of ours, the local approximation was 0.014 eV (0.6% of their mean size) from canonical CCSD(T) on average, and at most 0.04 eV (3%), and bound every complex a little too weakly.", "charges_and_bond_orders": "Charges, Wiberg's bond orders (both in intrinsic atomic orbitals) and frontier levels are ωB97M-V's in SMD. Atoms are numbered by their lines in that point's own structure, and angles are in degrees.", "free_energies": "A free energy adds to each method's energy the zero-point and thermal terms of a rigid rotor and harmonic oscillator, with Grimme's free-rotor entropy for soft modes, at 1 mol/L. Each state is the lowest arrangement that was found for it, with no symmetry number or entropy of conformers, so values are for one bond. Changes of conformer and of hydrogen bonds, the moves of protons away from an intermediate's centre or within the reactants' and products' complexes, and a metal's uptake of water are all taken to be fast.", "barriers_and_rates": "The barrier is the largest rise in free energy along the path, from the separate reactants, their complex, or any intermediate that is reached before that rise's top. B3LYP-D4, with estimated thermal terms, judges which minima off the path are so reached. But where such a minimum seemed deep enough to raise the barrier, and its way in lay within about 30 kJ/mol of that top, ωB97M-V at 25 °C settles it for all methods. Every method's barrier is along the path that is lowest by ωB97M-V, which needn't be its own lowest. Rates are Eyring's, with no tunnelling or recrossing. The continuum is that of pure water at 25 °C at every temperature, which is a rough stand-in for a hot or concentrated bath, and its own entropy is counted in the energy. Bringing molecules together costs a gas's entropy here, so a barrier from the separate reactants probably grows too fast with temperature, by roughly 15 kJ/mol in 100 K, and these rates give no reliable activation energy."}, "known_errors": "These calculations missed their check against measurements, in every method. On 31 measured rates of molecules in water, ωB97M-V's barriers are 13 kJ/mol (17%) off on average, which is over a hundredfold in rate. It orders 49 of 53 clearly different pairs of molecules' rates rightly, but its differences are about as far off as the measured ones are large. Against 19 etch rates of Si, Ge and their compounds, each taken as one site's barrier, it's 27 kJ/mol (30%) off, and orders only 16 of 21 clear pairs rightly, so it doesn't predict selectivities. Its 22 activation energies are 30 kJ/mol (51%) too low on average. No molecule tested an oxidation, fluoride's attack on Si, or any bond of Si or Ge but Si–O, and nothing tested HfO₂, ZrO₂, a low-k film or any III–V compound but AlN. For metals, ωB97M-V's barriers are 15 kJ/mol (29%) too low on average for eight exchanges on dissolved Al and Ga. Against nine etch rates of metals' oxides they are 44 (54%) too low, and order only 8 of 14 clear pairs rightly. Water's own path also runs in such a bath, so a barrier above water's doesn't mean that this etchant slows the step. In our own tests, three new searches in place of the one, with an earlier and less thorough way of following them up, moved 102 barriers by 4 kJ/mol (6%) on average, 13 of them by over 10, and by at most 26. Converging and vibrating the structures again in a triple-zeta basis on every atom moved 21 smaller cases' barriers by 1.2 kJ/mol (1.4%) on average, and by at most 4. The forces leave out the grid's response. Adding it, on a finer grid, moved 34 structures' free energies by 0.3 kJ/mol on average (0.4% of a typical barrier), and by at most 3.", "separate_reactants": {"about": "The zero of every level is the cluster alone at 1 mol/L, and the etchant together with its waters at 1 mol/L, each in the continuum. Its metal has taken up no more water there, so the other levels include any that it then binds.", "cluster": {"centre": "Sn6", "centre's_charge": 2.23, "centre's_neighbours": [{"atoms": "Sn6–O5", "group": "O(Sn), which leaves", "length_ang": 1.921, "bond_order": 0.82, "charge": -1.0, "hydrogen_bonds_accepted": 0}, {"atoms": "Sn6–F7", "group": "F", "length_ang": 1.934, "bond_order": 0.6, "charge": -0.6, "hydrogen_bonds_accepted": 0, "angle_from_the_leaving_atom": 111}, {"atoms": "Sn6–F8", "group": "F", "length_ang": 1.937, "bond_order": 0.59, "charge": -0.61, "hydrogen_bonds_accepted": 0, "angle_from_the_leaving_atom": 116}, {"atoms": "Sn6–F9", "group": "F", "length_ang": 1.938, "bond_order": 0.59, "charge": -0.61, "hydrogen_bonds_accepted": 0, "angle_from_the_leaving_atom": 116}], "highest_filled_eV": -11.684, "lowest_empty_eV": -1.224, "imaginary_modes_counted_as_real_per_cm": ["17i"]}, "etchant_with_its_waters": {"molecules": "H₃O⁺ + 3 H₂O", "highest_filled_eV": -12.24, "imaginary_modes_counted_as_real_per_cm": ["30i"]}}, "mechanism": "hydrolysis, in which the metal's uptake of water isn't counted as a step of its own", "lowest_path_found": [{"point": "the reactants' complex", "molecules": "Sn₂H₁₂O₈F₃⁺", "free_energy_at_25_C_kJ_per_mol": {"ωB97M-V": -154.0, "PBE0-D3(BJ)": -132.4, "r²SCAN-D4": -161.8, "LC-ωPBE-D3(BJ)": -148.2, "ωB97M-V in C-PCM": -159.9}, "energy_without_thermal_terms_by_ωB97M-V_kJ_per_mol": -248.4, "centre": "Sn6", "centre's_charge": 2.12, "centre's_neighbours": [{"atoms": "Sn6–O5", "group": "OH(Sn), which leaves", "length_ang": 2.09, "bond_order": 0.44, "charge": -0.85, "hydrogen_bonds_accepted": 0}, {"atoms": "Sn6–F7", "group": "F", "length_ang": 1.979, "bond_order": 0.51, "charge": -0.66, "hydrogen_bonds_accepted": 0, "angle_from_the_leaving_atom": 92}, {"atoms": "Sn6–F8", "group": "F", "length_ang": 1.978, "bond_order": 0.51, "charge": -0.66, "hydrogen_bonds_accepted": 0, "angle_from_the_leaving_atom": 91}, {"atoms": "Sn6–F9", "group": "F", "length_ang": 1.977, "bond_order": 0.51, "charge": -0.66, "hydrogen_bonds_accepted": 0, "angle_from_the_leaving_atom": 173}, {"atoms": "Sn6–O11", "group": "OH₂", "length_ang": 2.136, "bond_order": 0.39, "charge": -0.72, "hydrogen_bonds_accepted": 0, "angle_from_the_leaving_atom": 85}, {"atoms": "Sn6–O12", "group": "OH₂", "length_ang": 2.139, "bond_order": 0.39, "charge": -0.73, "hydrogen_bonds_accepted": 0, "angle_from_the_leaving_atom": 88}]}, {"point": "saddle 1", "what": "Between the two ends of its descents, Sn6–O5 breaks and H25 moves from O12 to O13.", "unstable_mode_per_cm": "72i", "that_mode_mostly_changes": ["O5–Sn6"], "free_energy_at_25_C_kJ_per_mol": {"ωB97M-V": -88.6, "PBE0-D3(BJ)": -72.7, "r²SCAN-D4": -98.3, "LC-ωPBE-D3(BJ)": -82.7, "ωB97M-V in C-PCM": -86.9}, "energy_without_thermal_terms_by_ωB97M-V_kJ_per_mol": -179.5, "centre": "Sn6", "centre's_charge": 2.12, "centre's_neighbours": [{"atoms": "Sn6–O5", "group": "OH(Sn), which leaves", "length_ang": 3.325, "bond_order": 0.03, "charge": -0.91, "hydrogen_bonds_accepted": 0}, {"atoms": "Sn6–F7", "group": "F", "length_ang": 1.989, "bond_order": 0.51, "charge": -0.66, "hydrogen_bonds_accepted": 0, "angle_from_the_leaving_atom": 88}, {"atoms": "Sn6–F8", "group": "F", "length_ang": 1.967, "bond_order": 0.54, "charge": -0.64, "hydrogen_bonds_accepted": 0, "angle_from_the_leaving_atom": 169}, {"atoms": "Sn6–F9", "group": "F", "length_ang": 1.981, "bond_order": 0.5, "charge": -0.64, "hydrogen_bonds_accepted": 1, "angle_from_the_leaving_atom": 58}, {"atoms": "Sn6–O11", "group": "OH", "length_ang": 2.01, "bond_order": 0.6, "charge": -0.86, "hydrogen_bonds_accepted": 1, "angle_from_the_leaving_atom": 75}, {"atoms": "Sn6–O12", "group": "OH", "length_ang": 2.033, "bond_order": 0.56, "charge": -0.86, "hydrogen_bonds_accepted": 1, "angle_from_the_leaving_atom": 87}], "other_changing_bonds": [{"atoms": "O12–H25", "length_ang": 1.457, "bond_order": 0.22}, {"atoms": "O13–H25", "length_ang": 1.05, "bond_order": 0.6}]}, {"point": "the products' complex", "molecules": "SnH₆O₃F₃⁺ + SnH₆O₅", "free_energy_at_25_C_kJ_per_mol": {"ωB97M-V": -121.1, "PBE0-D3(BJ)": -110.2, "r²SCAN-D4": -131.9, "LC-ωPBE-D3(BJ)": -120.5, "ωB97M-V in C-PCM": -115.7}, "energy_without_thermal_terms_by_ωB97M-V_kJ_per_mol": -209.8, "centre": "Sn6", "centre's_charge": 2.14, "centre's_neighbours": [{"atoms": "Sn6–O5", "group": "OH(Sn), which leaves", "length_ang": 6.56, "bond_order": 0, "charge": -0.9, "hydrogen_bonds_accepted": 0}, {"atoms": "Sn6–F7", "group": "F", "length_ang": 1.977, "bond_order": 0.51, "charge": -0.66, "hydrogen_bonds_accepted": 0}, {"atoms": "Sn6–F8", "group": "F", "length_ang": 1.977, "bond_order": 0.51, "charge": -0.66, "hydrogen_bonds_accepted": 0}, {"atoms": "Sn6–F9", "group": "F", "length_ang": 1.977, "bond_order": 0.51, "charge": -0.66, "hydrogen_bonds_accepted": 0}, {"atoms": "Sn6–O10", "group": "OH₂", "length_ang": 2.123, "bond_order": 0.4, "charge": -0.72, "hydrogen_bonds_accepted": 0}, {"atoms": "Sn6–O11", "group": "OH₂", "length_ang": 2.103, "bond_order": 0.42, "charge": -0.73, "hydrogen_bonds_accepted": 0}, {"atoms": "Sn6–O12", "group": "OH₂", "length_ang": 2.12, "bond_order": 0.4, "charge": -0.72, "hydrogen_bonds_accepted": 0}]}], "barrier": {"at_25_C_kJ_per_mol": {"ωB97M-V": 65.5, "PBE0-D3(BJ)": 59.7, "r²SCAN-D4": 63.6, "LC-ωPBE-D3(BJ)": 65.5, "ωB97M-V in C-PCM": 73.0}, "range_over_the_methods_kJ_per_mol": 13.3, "that_range_as_percent_of_ωB97M-V's_barrier": 20, "by_ωB97M-V_it_runs": "from the reactants' complex to saddle 1", "its_parts_by_ωB97M-V_kJ_per_mol": {"energy_in_a_vacuum": 63.1, "the_continuum": 5.7, "zero_point_energy": -3.5, "thermal_enthalpy": -1.0, "minus_T_times_entropy": 1.1}, "the_same_rise_by_the_structures'_B3LYP-D4_kJ_per_mol": 64.1}, "rates": [{"celsius": 25, "barrier_by_ωB97M-V_kJ_per_mol": 65.5, "log10_of_the_rate_per_second_with_1_mol_per_L_of_etchant": {"ωB97M-V": 1.3, "PBE0-D3(BJ)": 2.3, "r²SCAN-D4": 1.7, "LC-ωPBE-D3(BJ)": 1.3, "ωB97M-V in C-PCM": 0.0}}, {"celsius": 80, "barrier_by_ωB97M-V_kJ_per_mol": 65.9, "log10_of_the_rate_per_second_with_1_mol_per_L_of_etchant": {"ωB97M-V": 3.1, "PBE0-D3(BJ)": 4.0, "r²SCAN-D4": 3.4, "LC-ωPBE-D3(BJ)": 3.1, "ωB97M-V in C-PCM": 2.0}}, {"celsius": 160, "barrier_by_ωB97M-V_kJ_per_mol": 66.8, "log10_of_the_rate_per_second_with_1_mol_per_L_of_etchant": {"ωB97M-V": 4.9, "PBE0-D3(BJ)": 5.6, "r²SCAN-D4": 5.1, "LC-ωPBE-D3(BJ)": 4.9, "ωB97M-V in C-PCM": 4.0}}], "net_reaction": {"about": "That bond's reaction with the neutral reagent, between separate molecules in the continuum with no explicit water, each at 1 mol/L but for water, which is pure. Against eight measured equilibria, ωB97M-V's net reactions are 28 kJ/mol (109%) too favourable for the four in which HF replaces a borate's OH, and 6 (47%) off on average for the rest.", "smiles": "O + [OH][Sn]([OH])([OH])[O][Sn]([F])([F])[F] >> [OH][Sn]([F])([F])[F] + [OH][Sn]([OH])([OH])[OH]", "free_energy_at_25_C_kJ_per_mol": {"ωB97M-V": -9.1, "PBE0-D3(BJ)": -9.3, "r²SCAN-D4": -9.8, "LC-ωPBE-D3(BJ)": -7.4, "CCSD(T)": -6.1, "ωB97M-V in C-PCM": -7.6}, "energy_without_thermal_terms_by_ωB97M-V_kJ_per_mol": 14.5}, "starts_in_the_search": 11377, "series": ["MF₃–OM(OH)₃, in which what changes is the element M", "SnF₃–OSn(OH)₃ with each etchant"], "structures_ang": {"the separate cluster": ["O 1.405 0.342 2.378", "Sn 0.069 -0.420 1.141", "O -1.552 -0.878 2.164", "O 0.621 -1.930 -0.001", "O -0.396 0.989 -0.194", "Sn -0.381 1.027 -2.115", "F -0.782 2.805 -2.762", "F -1.673 -0.108 -3.007", "F 1.302 0.576 -2.963", "H 2.211 0.614 1.904", "H -1.670 -0.295 2.935", "H 0.848 -2.720 0.520"], "the reactants' complex": ["O 0.046 -0.923 -1.586", "Sn -0.620 0.812 -0.772", "O 0.808 1.712 -2.209", "O -1.912 -0.021 0.572", "O 0.941 0.629 0.652", "Sn 1.529 -0.915 1.932", "F 1.589 0.299 3.493", "F 3.428 -0.603 1.474", "F 1.935 -2.523 3.008", "O -2.142 0.851 -2.376", "O 1.327 -2.172 0.216", "O -0.548 -1.303 2.267", "O -0.990 2.733 -0.396", "H -0.672 -1.453 -1.969", "H 1.548 1.144 -2.487", "H -2.603 -0.557 0.149", "H -1.891 0.460 -3.233", "H -2.513 1.732 -2.569", "H 1.433 1.454 0.807", "H 0.797 -1.748 -0.569", "H 1.190 2.571 -1.955", "H -1.190 -0.801 1.614", "H -0.852 -1.140 3.177", "H 0.946 -3.050 0.391", "H -1.584 2.813 0.369"], "saddle 1": ["O -0.392 1.772 -0.417", "Sn 0.635 0.082 -1.225", "O 1.673 -1.715 -1.987", "O -0.483 0.256 -3.104", "O -0.862 -1.076 -0.648", "Sn -1.445 -0.433 2.562", "F -3.297 -1.099 2.273", "F -1.730 -0.408 4.508", "F -0.805 -2.199 1.930", "O 1.970 1.193 -2.175", "O -1.866 1.283 1.605", "O 0.520 0.074 2.690", "O 1.810 -0.086 0.546", "H 0.141 2.570 -0.253", "H 1.110 -2.491 -2.165", "H -0.425 1.108 -3.573", "H 2.680 1.466 -1.570", "H -2.805 1.340 1.356", "H -0.585 -1.746 0.004", "H -1.427 0.014 -3.071", "H 2.241 -1.592 -2.770", "H -0.989 1.602 0.407", "H 0.640 0.973 3.040", "H 2.407 -0.854 0.582", "H 1.285 -0.034 1.454"], "the products' complex": ["O -0.709 1.771 0.276", "Sn 1.207 1.475 -0.237", "O 0.707 0.493 -1.949", "O 1.889 -0.255 0.508", "O 2.333 2.938 -0.939", "Sn -1.616 -2.228 -0.067", "F -0.911 -4.072 -0.166", "F -3.106 -2.592 -1.314", "F -2.717 -2.606 1.531", "O -0.063 -1.703 1.283", "O -0.342 -1.744 -1.669", "O -2.266 -0.211 -0.022", "O 1.831 2.382 1.722", "H -0.819 2.213 1.135", "H 0.215 1.037 -2.586", "H 2.515 -0.144 1.244", "H 0.739 -1.138 0.962", "H -0.356 -1.337 2.136", "H 2.376 2.898 -1.910", "H 0.350 -2.403 -1.855", "H 0.084 -0.779 -1.778", "H -2.896 0.041 -0.720", "H -1.613 0.581 0.115", "H 1.771 3.353 1.782", "H 1.397 2.029 2.519"]}, "run_times": ["search by a learned potential (OrbMol-v2) plus a model of solvation (25 atoms): 528 s on 32 vCPUs (AMD EPYC).", "convergence of saddles, with the descents to their ends, by B3LYP-D4 in C-PCM water, in PySCF (25 atoms): 1,081 s on 16 vCPUs (Intel Xeon).", "relaxation of the lowest candidates by B3LYP-D4 in C-PCM water, in PySCF, 2 runs (25 atoms): 454 to 726 s each on 16 vCPUs (AMD EPYC, Intel Xeon).", "search by a learned potential (OrbMol-v2) plus a model of solvation, 5 runs (12 to 25 atoms): 78 to 523 s each on 16 vCPUs (AMD EPYC, Intel Xeon).", "vibrations by B3LYP-D4 in C-PCM water, in PySCF, 3 runs (25 atoms): 485 to 643 s each on 32 vCPUs (AMD EPYC, Intel Xeon).", "def2-TZVPD single points in PySCF, in four functionals in SMD water, and in ωB97M-V also in C-PCM and a vacuum, 3 runs (25 atoms): 571 to 727 s each on 8 vCPUs (AMD EPYC, Intel Xeon).", "relaxation of the lowest candidates by B3LYP-D4 in C-PCM water, in PySCF (12 atoms): 411 s on 8 vCPUs (AMD EPYC).", "vibrations by B3LYP-D4 in C-PCM water, in PySCF (12 atoms): 161 s on 16 vCPUs (AMD EPYC).", "relaxation of the lowest candidates by B3LYP-D4 in C-PCM water, in PySCF, 4 runs (3 to 13 atoms): 17 to 108 s each on 4 vCPUs (AMD EPYC).", "vibrations by B3LYP-D4 in C-PCM water, in PySCF, 4 runs (3 to 13 atoms): 7 to 149 s each on 4 vCPUs (AMD EPYC, Intel Xeon).", "search by a learned potential (OrbMol-v2) plus a model of solvation, 3 runs (3 to 9 atoms): 10 to 143 s each on 4 vCPUs (AMD EPYC).", "def2-TZVPD single points in PySCF, in four functionals in SMD water, and in ωB97M-V also in C-PCM and a vacuum, 5 runs (3 to 13 atoms): 18 to 264 s each on 4 vCPUs (AMD EPYC, Intel Xeon)."]}